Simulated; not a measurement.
{"formula": "ZnAlVO4", "space_group": "Imma", "property": "dielectric response", "method": {"name": "r²SCAN+U (U = 1 eV on V) finite displacements for the vibrations and the Born charges, by forces and Berry phases, and HSE06 perturbation theory for the electronic permittivity, at 0 K, in its magnetic order and averaged over that order's domains", "program": "dft", "known_error": "In our tests of this method on magnetic insulators in which HSE06 gave a value, most of them with a U, the electronic permittivity was typically 5% from the measured one (12 crystals, whose mean errors reached 10%), and the static one typically 7% (15, many measured at room temperature, whose mean errors reached 21%)."}, "notes": ["Perturbation theory here doesn't take r²SCAN with spin, so the electronic permittivity is HSE06's, on the same structure.", "The indices and the reflectance, at normal incidence, hold well below the gap and above the vibrations, and the polarisability is by Clausius and Mossotti's relation. A single permittivity is a mean over directions, and the single index and the reflectance follow from the mean electronic permittivity. The principal indices are listed lowest first, and the birefringence is their spread.", "Tensors have x along a and y in the plane of a and b, and a Born tensor is that of the atom at its site's listed position, with a row for each direction of the field. An element's sites are numbered in the structure's order.", "The listed frequencies are harmonic, at Γ and transverse, with each degenerate set given once. Stability away from Γ wasn't calculated.", "The remaining notes are on the crystal's structure and ground state.", "In our tests on oxides, the gap in r²SCAN with a U missed measured ones by 0.5 eV on average, and was about as often too wide as too narrow.", "r²SCAN+U can choose the wrong magnetic order, or give one to a crystal that really has none."], "caution": "Some of these results are doubtful; see the notes after them.", "structure": {"cell": {"a": 5.744, "b": 5.838, "c": 8.394}, "sites": [["Zn", "4e", 0, 0.25, 0.6273], ["Al", "4c", 0.25, 0.25, 0.25], ["V", "4a", 0, 0, 0], ["O", "8h", 0, 0.0316, 0.2436], ["O", "8i", 0.2341, 0.25, 0.0213]], "relaxed_in": "r²SCAN+U (U = 1 eV on V)", "starting_structure": "a calculated one from the Alexandria database"}, "values": {"static_permittivity": 9.88, "electronic_permittivity": 3.8, "ionic_permittivity": 6.08, "refractive_index": 1.95, "principal_refractive_indices": [1.903, 1.915, 2.027], "birefringence": 0.124, "reflectance_below_the_gap": 0.104, "electronic_polarisability_Å3_per_formula_unit": 8.11, "static_permittivity_tensor": [[9.26, 0, 0], [0, 11.5, 0], [0, 0, 8.89]], "electronic_permittivity_tensor": [[3.62, 0, 0], [0, 4.11, 0], [0, 0, 3.67]], "born_charges_e": [{"site": "Zn", "mean": 2.24, "tensor": [[2.34, 0, 0], [0, 2.14, 0], [0, 0, 2.23]]}, {"site": "Al", "mean": 2.96, "tensor": [[3.07, 0, 0.7], [0, 2.81, 0], [0.64, 0, 3.0]]}, {"site": "V", "mean": 3.16, "tensor": [[2.63, 0, 0], [0, 4.12, 0.59], [0, 0.41, 2.73]]}, {"site": "O1", "mean": -2.01, "tensor": [[-1.76, 0, 0], [0, -2.04, 0.13], [0, 0.14, -2.24]]}, {"site": "O2", "mean": -2.17, "tensor": [[-2.26, 0, 0.05], [0, -2.5, 0], [0.06, 0, -1.74]]}], "infrared_active_frequencies_cm-1": [189, 200, 201, 213, 227, 329, 410, 428, 432, 441, 462, 469, 484, 493, 553, 583, 602, 613, 629, 693], "permittivity_that_each_adds": [0.26, 0.22, 0.37, 0.03, 0.01, 0.01, 1.24, 0.32, 0.16, 0.02, 0.46, 0.6, 1.04, 0.72, 0.0, 0.02, 0.31, 0.15, 0.13, 0.0], "other_optical_frequencies_cm-1": [152, 180, 187, 191, 248, 347, 352, 372, 409, 428, 454, 463, 468, 508, 545, 606, 618, 636, 712], "highest_polar_longitudinal_frequency_cm-1": 769}, "ground_state": {"method": "r²SCAN+U", "program": "dft", "energy_above_hull_meV_per_atom": 20, "magnetic_order": "antiferromagnetic"}, "notes_on_the_results": {"notes": ["Of the 6.08 that the ions add to the mean permittivity, 1.24 comes from the vibration at 410 cm⁻¹ (kinetic energy 48% V and 37% O), 1.04 from that at 484 cm⁻¹ (57% O, 31% Al and 11% V) and 0.72 from that at 493 cm⁻¹ (67% O, 20% V and 12% Al). The lowest vibration that adds 0.1 or more is at 189 cm⁻¹ (53% Zn, 33% V and 14% O), and adds 0.26. The polar vibrations' mean frequency, weighted by what each adds and taken over inverse squares, is 360 cm⁻¹.", "The lowest optical vibration's kinetic energy is 72% Zn and 28% O, and the highest one's 100% O.", "Where the gap without exact exchange is narrow or closed, as it is here, HSE06's electronic permittivity can be far off.", "The structure's symmetry forbids piezoelectricity.", "A comparison in PBEsol, with a U of 2.4 eV on V, on the crystal relaxed again, gave no result. One of its runs stopped before its end. That relaxation, and any run in PBEsol with phonons or Berry phases, count in this record's times, but not in its values."]}, "run_times": {"this_property": ["r²SCAN+U finite-difference Γ-point phonons with their ground state (28 atoms, 90 k-points, spin-polarised): 17 min on 16 vCPUs (AMD EPYC).", "r²SCAN+U single point with Berry-phase polarisation, 26 runs (28 atoms, 245 k-points, spin-polarised): 25 s to 5.5 min each on 16 vCPUs, summing to 62 min.", "HSE06 single point (28 atoms, 36 k-points, spin-polarised): 14 min on 16 vCPUs (AMD EPYC).", "HSE06 DFPT permittivity and Born charges with their ground state (28 atoms, 36 k-points, further k-points of its own for the field's response, spin-polarised): 4.5 min on 32 vCPUs (AMD EPYC).", "PBEsol+U single point, 2 runs (28 atoms, 36 k-points, spin-polarised): 15 to 17 s each on 4 vCPUs (AMD EPYC).", "PBEsol+U search for the lowest filling of the orbitals (28 atoms, 8 k-points, spin-polarised, light settings): 83 s on 4 vCPUs (AMD EPYC).", "PBEsol+U relaxation, 2 runs (28 atoms, spin-polarised): 17 s (36 k-points, 7 steps) and 19 s (150 k-points, 2 steps) on 16 vCPUs (AMD EPYC).", "PBEsol+U single point with band energies, 3 runs (28 atoms, 150 k-points, spin-polarised): from 16 s (bands at 15 k-points) to 36 s (bands at 97 k-points) on 16 vCPUs (AMD EPYC), summing to 71 s.", "PBEsol+U DFPT Γ-point phonons, permittivity and Born charges with their ground state, unfinished (28 atoms, 90 k-points, spin-polarised): 1.8 h on 16 vCPUs (AMD EPYC).", "Together these used 56 vCPU-hours."]}}